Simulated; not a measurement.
{"formula": "Cd3ZnBr8", "space_group": "R-3m", "property": "orbital make-up of the electronic states", "method": {"name": "r²SCAN+rVV10, with Löwdin's projections of the states", "program": "our DFT code", "known_error": "In our tests on 61 crystals, our DFT code and VASP agreed within 0.05 eV on a centre and 1 point on a share nine times in ten, but another choice of orbitals often changes a share by 10 to 60% of itself, and typically moves a centre by 0.1 eV, or by 0.3 for an early metal's d and 0.7 for a metal's p."}, "notes": ["Our DFT code projects the states on free atoms' orbitals, made orthogonal by Löwdin's method, and our own script averages over energy, so counts and shares are approximate.", "A shell's centre is the mean energy of the middle 80% of its filled states, over all its element's atoms, and its marks are the means around their 10% and 90% points. Its count includes its share of the bonds, so a formally empty shell has one too.", "In our tests against measurement (in arXiv:1505.05245 and arXiv:2007.11150), r²SCAN put the d states of Zn and Cd 1.6 to 3.2 eV too high.", "Energies are from the valence-band top, and states are counted down to −17 eV. A shell may have gaps between its marks, so its centre is a mean and needn't be a level. Weight in a distant band can pull a mark far out, and the centre too.", "The shares of the highest filled and the lowest empty state are means over any states that are degenerate with them. Those within 0.3 eV can differ, since a flatter band nearby can outweigh that state.", "These states are calculated without spin–orbit coupling, which would split Br 4p.", "The remaining notes are on the crystal's structure and ground state.", "The gap of a halide in r²SCAN+rVV10 is typically 25 to 35% too narrow, by our tests."], "caution": "Some of these results are doubtful; see the notes after them.", "values": {"filled_shells": {"Cd 4d": {"electrons_per_atom": 10.0, "centre_eV": -7.03, "lower_mark_eV": -7.2, "upper_mark_eV": -6.8}, "Zn 3d": {"electrons_per_atom": 10.0, "centre_eV": -5.45, "lower_mark_eV": -5.5, "upper_mark_eV": -5.2}, "Br 4p": {"electrons_per_atom": 5.6, "centre_eV": -1.48, "lower_mark_eV": -3.5, "upper_mark_eV": -0.2}}, "shares_within_0.3_eV_of_the_valence_band_top_percent": {"Br 4p": 96, "Cd 4d": 3, "Zn 3d": 1, "the rest": 1}, "shares_within_0.3_eV_of_the_conduction_band_bottom_percent": {"Br 4p": 22, "the rest": 78}, "shares_of_the_highest_filled_state_percent": {"Br 4p": 96, "Cd 4d": 3}, "shares_of_the_lowest_empty_state_percent": {"Br 4p": 20, "the rest": 80}}, "structure": {"cell": {"a": 7.847, "c": 18.841}, "sites": [["Cd", "9d", 0.5, 0, 0.5], ["Zn", "3b", 0, 0, 0.5], ["Br", "6c", 0, 0, 0.2503], ["Br", "18h", 0.1589, 0.8411, 0.5811]], "relaxed_in": "r²SCAN+rVV10", "starting_structure": "a calculated one from the Alexandria database"}, "ground_state": {"method": "r²SCAN+rVV10", "program": "our DFT code", "energy_above_hull_meV_per_atom": 18, "magnetic_order": "none"}, "notes_on_the_results": {"notes": ["The rest of the states lies in shells that aren't named, such as most elements' outer s, or in no orbital, as between the atoms. At the conduction-band bottom it is so large that the named shells are a poor description. Most metals' empty p shells aren't projected on, so their neighbours' counts and shares take in part of that weight."]}, "run_times": {"this_property": ["Our DFT code, r²SCAN+rVV10 single point with density of states (12 atoms, 4×4×4 k-mesh, 9×9×9 k-mesh for the density of states): 22 s on 16 vCPUs (Intel Xeon)."]}}